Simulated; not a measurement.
{"formula": "Ti2Pt2SnGe", "space_group": "Pm", "property": "relaxed structure and formation energy", "method": {"name": "r²SCAN", "program": "dft", "known_error": "On alloys and other crystals with few anions or none in our tests, it missed measured formation enthalpies by 0.05 eV per atom and volumes by 1.5% on average. Its competing phases and elements may have used any of our builds. Put on one zero, their energies agreed within 0.13 meV per atom in nine of ten, but about one magnetic run in fifty ended in another state."}, "notes": ["A learned potential took the relaxation's first steps, and DFT finished it. No distortion of lower symmetry was looked for, except any that an order of spins or orbitals brings, so the crystal may be unstable against one.", "The values with spin–orbit coupling rest on a further run, with no atom moved. All the others leave it out.", "The hull is built from a list of measured and predicted phases of these elements, in the same method. Most of those were relaxed by a learned potential and then loosely by DFT, which in a few left the potential's cell as it was.", "In our tests the cohesive energies of 22 transition metals missed by 0.4 eV per atom on average, and a compound carries its elements' errors in proportion.", "A label such as Ti1 counts that element's sites, in the structure's order.", "Our list of phases has no other structure of this formula, so none was compared.", "In an intermetallic compound, boride, carbide or silicide of a transition metal, the gap in r²SCAN can be too wide as well as too narrow.", "With spin–orbit coupling a gap in r²SCAN is usually too narrow, so it needn't be nearer the real one than the gap without."], "caution": "Some of these results are doubtful; see the notes after them.", "values": {"formation_energy_eV_per_atom": -0.939, "energy_above_hull_meV_per_atom": 16, "cohesive_energy_eV_per_atom": 5.58, "band_gap_eV": 1.0, "gap_is_direct": true, "least_direct_gap_eV": 1.0, "density_g_per_cm3": 10.05, "volume_Å3_per_atom": 18.65, "magnetic_order": "none", "formation_energy_with_spin_orbit_eV_per_atom": -0.936, "band_gap_with_spin_orbit_eV": 0.89, "least_direct_gap_with_spin_orbit_eV": 0.89, "dimensions_of_bonding": 3, "is_polar": true, "nearest_neighbours_Å": {"Ti–Pt": 2.54, "Pt–Ge": 2.57, "Pt–Sn": 2.64}, "neighbours": {"Ti1": "4 Pt (2 at 2.55 and 2 at 2.60 Å), 5 Ge (1 at 2.98, 2 at 3.01 and 2 at 3.03 Å) and 1 Sn at 3.07 Å", "Ti2": "4 Pt (1 at 2.60, 2 at 2.61 and 1 at 2.68 Å), 2 Ge at 3.00 Å and 4 Sn (1 at 3.04, 1 at 3.06 and 2 at 3.09 Å)", "Ti3 and Ti5": "4 Pt at 2.58 to 2.79 Å, 3 Ge at 2.97 to 3.01 Å and 3 Sn at 3.05 to 3.12 Å", "Ti4": "4 Pt (2 at 2.58, 1 at 2.59 and 1 at 2.64 Å), 2 Sn at 3.01 and 3.04 Å and 4 Ge (2 at 3.03 and 2 at 3.05 Å)", "Ti6": "4 Pt (1 at 2.54, 2 at 2.63 and 1 at 2.72 Å), 4 Ge (1 at 3.00, 2 at 3.02 and 1 at 3.03 Å) and 2 Sn at 3.04 Å", "Ti7": "4 Pt (1 at 2.64, 1 at 2.65 and 2 at 2.66 Å), 1 Ge at 3.00 Å and 5 Sn (2 at 3.04, 2 at 3.05 and 1 at 3.13 Å)", "Ti8": "4 Pt (1 at 2.61, 2 at 2.67 and 1 at 2.68 Å), 4 Sn (2 at 3.01 and 2 at 3.05 Å) and 2 Ge at 3.04 and 3.08 Å", "Pt1, Pt4 and Pt6": "4 Ti at 2.54 to 2.64 Å, 3 Ge at 2.58 to 2.62 Å and 1 Sn at 2.68 to 2.70 Å", "Pt2": "4 Sn (1 at 2.64 and 3 at 2.65 Å) and 4 Ti (2 at 2.66, 1 at 2.68 and 1 at 2.71 Å)", "Pt3, Pt7 and Pt8": "4 Ti at 2.58 to 2.72 Å, 2 Ge at 2.57 to 2.59 Å and 2 Sn at 2.67 to 2.69 Å", "Pt5": "1 Ge at 2.57 Å, 4 Ti (3 at 2.61 and 1 at 2.79 Å) and 3 Sn (2 at 2.66 and 1 at 2.67 Å)", "Sn1, Sn2, Sn3 and Sn4": "4 Pt at 2.64 to 2.70 Å and 6 Ti at 3.01 to 3.13 Å", "Ge1, Ge2, Ge3 and Ge4": "4 Pt at 2.57 to 2.62 Å and 6 Ti at 2.97 to 3.08 Å"}, "lowest_mixture_of_other_formulas": [{"formula": "TiPtGe", "space_group": "F-43m", "share_of_atoms": 0.5, "formation_energy_eV_per_atom": -0.974, "structure_is_from": "the Materials Project"}, {"formula": "TiPtSn", "space_group": "F-43m", "share_of_atoms": 0.5, "formation_energy_eV_per_atom": -0.935, "structure_is_from": "the Materials Project"}], "energy_above_that_mixture_meV_per_atom": 16}, "structure": {"cell": {"a": 10.514, "b": 4.29, "c": 10.526, "beta": 109.48}, "sites": [["Ti", "1a", 0, 0, 0], ["Ti", "1a", 0.2435, 0, 0.7521], ["Ti", "1a", 0.4926, 0, 0.4881], ["Ti", "1a", 0.7494, 0, 0.2471], ["Ti", "1b", 0.1206, 0.5, 0.3655], ["Ti", "1b", 0.3693, 0.5, 0.1218], ["Ti", "1b", 0.6267, 0.5, 0.8766], ["Ti", "1b", 0.8681, 0.5, 0.6213], ["Pt", "1a", 0.2421, 0, 0.9986], ["Pt", "1a", 0.4968, 0, 0.7473], ["Pt", "1a", 0.738, 0, 0.4892], ["Pt", "1a", 0.9986, 0, 0.2421], ["Pt", "1b", 0.1192, 0.5, 0.6302], ["Pt", "1b", 0.3688, 0.5, 0.3628], ["Pt", "1b", 0.6299, 0.5, 0.129], ["Pt", "1b", 0.8788, 0.5, 0.8791], ["Sn", "1a", 0.4973, 0, 0.9994], ["Sn", "1a", 0.7478, 0, 0.7465], ["Sn", "1a", 0.9956, 0, 0.496], ["Sn", "1b", 0.3692, 0.5, 0.6192], ["Ge", "1a", 0.2459, 0, 0.2451], ["Ge", "1b", 0.1215, 0.5, 0.8749], ["Ge", "1b", 0.6198, 0.5, 0.3696], ["Ge", "1b", 0.8741, 0.5, 0.1229]], "relaxed_in": "r²SCAN", "before_relaxation": {"source": "a calculated one from the Open Quantum Materials Database", "space_group": "Pm", "cell": {"a": 10.567, "b": 4.31, "c": 10.581, "beta": 109.48}, "sites": [["Ti", "1a", 0, 0, 0], ["Ti", "1a", 0.244, 0, 0.7519], ["Ti", "1a", 0.4936, 0, 0.4886], ["Ti", "1a", 0.7495, 0, 0.2471], ["Ti", "1b", 0.121, 0.5, 0.3652], ["Ti", "1b", 0.3691, 0.5, 0.1217], ["Ti", "1b", 0.6271, 0.5, 0.8771], ["Ti", "1b", 0.8692, 0.5, 0.6216], ["Pt", "1a", 0.2417, 0, 0.9988], ["Pt", "1a", 0.4977, 0, 0.7481], ["Pt", "1a", 0.7392, 0, 0.4895], ["Pt", "1a", 0.9986, 0, 0.2414], ["Pt", "1b", 0.1199, 0.5, 0.63], ["Pt", "1b", 0.3695, 0.5, 0.3626], ["Pt", "1b", 0.6296, 0.5, 0.1293], ["Pt", "1b", 0.8794, 0.5, 0.8794], ["Sn", "1a", 0.4969, 0, 0.9995], ["Sn", "1a", 0.7484, 0, 0.7466], ["Sn", "1a", 0.9964, 0, 0.4955], ["Sn", "1b", 0.37, 0.5, 0.6191], ["Ge", "1a", 0.2463, 0, 0.2455], ["Ge", "1b", 0.1219, 0.5, 0.8747], ["Ge", "1b", 0.6206, 0.5, 0.3703], ["Ge", "1b", 0.8737, 0.5, 0.1229]]}}, "notes_on_the_results": {"notes": ["The formation energy is relative to ω-Ti (lower in r²SCAN than its usual form), fcc Pt, grey Sn and diamond Ge.", "No moments survive from a start with parallel spins.", "The band gap is direct, at Γ. The conduction bands are as low at the zone-boundary point k = (0, 0.5, 0), to within 0.01 eV. Here k is in the reciprocal axes of the conventional cell.", "Its band edges weren't searched for again with spin–orbit coupling, so its gap with that may be too wide."]}, "run_times": {"relaxation_and_ground_state": ["The learned potential PET-MAD, first guess at the structure, which DFT may not use (24 atoms): 12 s on 4 vCPUs (AMD EPYC).", "r²SCAN single point, 2 runs (24 atoms): 24 s (24 k-points, spin-polarised) and 24 s (84 k-points) on 16 vCPUs (AMD EPYC).", "r²SCAN single point (24 atoms, 16 k-points): 23 s on 4 vCPUs (AMD EPYC).", "r²SCAN relaxation (24 atoms, 48 k-points, 4 steps): 29 s on 16 vCPUs (AMD EPYC).", "r²SCAN single point with band energies (24 atoms, 24 k-points, bands at 72 k-points): 38 s on 16 vCPUs (AMD EPYC).", "r²SCAN single point with band energies (24 atoms, 24 k-points, bands at 10 k-points): 51 s on 4 vCPUs (AMD EPYC).", "r²SCAN+SOC single point with band energies (24 atoms, 16 k-points, bands at 12 k-points): 54 s on 16 vCPUs (AMD EPYC).", "Together these used 51 vCPU-minutes."]}}